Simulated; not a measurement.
{"material": "Ni(111) on RuO₂(100) (rutile structure)", "family": "metal films on metallic oxides", "design": {"metal": "Ni(111)", "substrate": "RuO2(100)"}, "interface": "Ni(111) on RuO₂(100) (rutile structure)", "metal_structure": "fcc", "model": "A clean film on a clean face, at 0 K. It is strained to a common cell with at least six of its atoms to a layer, and never to a smaller one or a multiple of that, even where the two lattices match, so it usually meets the face at many different sites. The work of adhesion is the work to part them, or twice the metal's surface energy if that is less. The contact angle follows from it by the Young–Dupré equation.", "method": "r²SCAN+rVV10 with PAW at 450 eV, in the DFT code. The learned potential PET-MAD searched for the face's reconstruction and the film's placing, and DFT relaxed the lowest that it found, with the ceramic's lower half held and the film's outer layers rigid. There is no dipole correction. Each material's crystal and surface energy, and an insulator's band edges, were calculated once beforehand, and aren't among this design's timed runs.", "check_against_measurements": {"summary": "No measurement of wetting was found for these crystals, so the values are unchecked. On insulating oxides and halides, the same method's changes were 0.73 J/m² off, against 0.84 for predicting none.", "properties": {}}, "warnings": ["The pair was screened for reactions by a potential with no spin, which can miss this metal's."], "caution": "Some of these results are doubtful; see the notes after them.", "work_of_adhesion_J_per_m2": 2.55, "work_to_part_J_per_m2": 2.55, "work_to_part_before_sides_relax_J_per_m2": 3.62, "work_to_part_by_PET_MAD_J_per_m2": 2.06, "contact_angle_degrees": 88, "metal_surface_energy_J_per_m2": 2.47, "ceramic_surface_energy_mean_of_both_faces_J_per_m2": 2.04, "first_layer_above_highest_ceramic_atom_angstrom": 1.4, "first_layer_to_nearest_ceramic_atom": {"Ni–O": {"least_angstrom": 1.81, "mean_angstrom": 2.15}, "Ni–Ru": {"least_angstrom": 2.5, "mean_angstrom": 2.79}}, "in_the_top_angstrom_of_a_cell_of_the_bare_face": "1 O and 1 Ru", "area_angstrom2": 55.5, "film_principal_strains": [0.0224, -0.0522], "angle_as_laid_between_film_shortest_in_plane_bond_and_face_shortest_repeat_degrees": 19.8, "k_mesh": [4, 3, 1], "crystals": ["RuO₂ is indexed in P42/mnm, with a = 4.467 Å, c = 3.104 Å, as DFT relaxed it. It started from the Crystallography Open Database's entry 9007541, which PET-MAD relaxed first."], "structure_relaxed_by_PET_MAD": {"cell_angstrom": [[0.0, 6.208, 0.0], [-8.934, 0.0, 0.0], [0.0, 0.0, 27.069]], "elements": ["O", "O", "O", "O", "Ru", "Ru", "Ru", "Ru", "O", "O", "O", "O", "O", "O", "O", "O", "Ru", "Ru", "Ru", "Ru", "O", "O", "O", "O", "O", "O", "O", "O", "Ru", "Ru", "Ru", "Ru", "O", "O", "O", "O", "O", "O", "O", "O", "Ru", "Ru", "Ru", "Ru", "O", "O", "O", "O", "Ni", "Ni", "Ni", "Ni", "Ni", "Ni", "Ni", "Ni", "Ni", "Ni", "Ni", "Ni", "Ni", "Ni", "Ni", "Ni", "Ni", "Ni", "Ni", "Ni", "Ni", "Ni", "Ni", "Ni", "Ni", "Ni", "Ni", "Ni", "Ni", "Ni", "Ni", "Ni", "Ni", "Ni", "Ni", "Ni", "Ni", "Ni", "Ni", "Ni", "Ni", "Ni", "Ni", "Ni"], "positions_angstrom": [[-2.852, 0.001, 5.5], [-7.319, 0.001, 5.5], [-2.852, 3.105, 5.5], [-7.319, 3.105, 5.5], [-2.308, 1.553, 6.453], [-6.775, 1.553, 6.453], [-2.308, 4.657, 6.453], [-6.775, 4.657, 6.453], [-1.327, 0.001, 7.292], [-5.794, 0.001, 7.292], [-1.327, 3.104, 7.292], [-5.794, 3.104, 7.292], [-3.598, 1.552, 7.823], [-8.065, 1.552, 7.823], [-3.598, 4.656, 7.823], [-8.065, 4.656, 7.823], [0.0, 0.0, 8.686], [-4.467, 0.0, 8.686], [0.0, 3.104, 8.686], [-4.467, 3.104, 8.686], [-0.869, 1.552, 9.564], [-5.336, 1.552, 9.564], [-0.869, 4.656, 9.564], [-5.336, 4.656, 9.564], [-3.13, 0.003, 10.107], [-7.573, -0.01, 10.087], [-3.128, 3.102, 10.103], [-7.575, 3.107, 10.09], [-2.232, 1.557, 10.972], [-6.678, 1.549, 10.944], [-2.239, 4.654, 10.969], [-6.677, 4.651, 10.964], [-1.33, -0.009, 11.765], [-5.78, 0.005, 11.78], [-1.326, 3.128, 11.775], [-5.799, 3.086, 11.806], [-3.561, 1.555, 12.433], [-8.019, 1.559, 12.342], [-3.564, 4.631, 12.467], [-7.968, 4.662, 12.423], [0.015, 0.034, 13.154], [-4.493, 0.006, 13.215], [0.025, 3.091, 13.167], [-4.514, 3.064, 13.265], [-1.062, 1.554, 13.806], [-5.761, 1.449, 14.188], [-0.888, 4.647, 14.068], [-5.442, 4.689, 14.064], [-3.322, 2.217, 15.549], [-2.577, 6.182, 15.604], [-1.797, 3.945, 15.534], [-5.775, 2.73, 15.632], [-4.907, 0.522, 15.611], [-4.166, 4.46, 15.43], [-8.2, 3.265, 15.612], [-7.405, 1.047, 15.239], [-6.623, 4.978, 15.487], [-9.869, 1.638, 15.569], [-9.0, 5.549, 15.529], [-3.066, 3.624, 17.521], [-2.251, 1.351, 17.586], [-1.425, 5.311, 17.586], [-5.508, 4.17, 17.559], [-4.67, 1.913, 17.614], [-3.888, 5.855, 17.57], [-7.923, 4.734, 17.552], [-7.125, 2.469, 17.582], [-6.332, 6.438, 17.533], [-9.573, 3.044, 17.578], [-8.717, 0.786, 17.494], [-2.791, 5.007, 19.568], [-1.979, 2.75, 19.568], [-1.167, 0.492, 19.568], [-5.228, 5.571, 19.568], [-4.416, 3.314, 19.568], [-3.603, 1.057, 19.568], [-7.664, 6.136, 19.568], [-6.852, 3.878, 19.568], [-6.04, 1.621, 19.568], [-9.289, 4.443, 19.568], [-8.476, 2.185, 19.568], [-3.333, 2.374, 21.569], [-2.521, 6.324, 21.569], [-1.708, 4.066, 21.569], [-5.769, 2.938, 21.569], [-4.957, 0.681, 21.569], [-4.145, 4.631, 21.569], [-8.206, 3.502, 21.569], [-7.394, 1.245, 21.569], [-6.581, 5.195, 21.569], [-9.83, 1.809, 21.569], [-9.018, 5.76, 21.569]]}, "structure_relaxed_by_DFT": {"cell_angstrom": [[0.0, 6.208, 0.0], [-8.934, 0.0, 0.0], [0.0, 0.0, 27.069]], "elements": ["O", "O", "O", "O", "Ru", "Ru", "Ru", "Ru", "O", "O", "O", "O", "O", "O", "O", "O", "Ru", "Ru", "Ru", "Ru", "O", "O", "O", "O", "O", "O", "O", "O", "Ru", "Ru", "Ru", "Ru", "O", "O", "O", "O", "O", "O", "O", "O", "Ru", "Ru", "Ru", "Ru", "O", "O", "O", "O", "Ni", "Ni", "Ni", "Ni", "Ni", "Ni", "Ni", "Ni", "Ni", "Ni", "Ni", "Ni", "Ni", "Ni", "Ni", "Ni", "Ni", "Ni", "Ni", "Ni", "Ni", "Ni", "Ni", "Ni", "Ni", "Ni", "Ni", "Ni", "Ni", "Ni", "Ni", "Ni", "Ni", "Ni", "Ni", "Ni", "Ni", "Ni", "Ni", "Ni", "Ni", "Ni", "Ni", "Ni"], "positions_angstrom": [[-2.852, 0.001, 5.5], [-7.319, 0.001, 5.5], [-2.852, 3.105, 5.5], [-7.319, 3.105, 5.5], [-2.308, 1.553, 6.453], [-6.775, 1.553, 6.453], [-2.308, 4.657, 6.453], [-6.775, 4.657, 6.453], [-1.327, 0.001, 7.292], [-5.794, 0.001, 7.292], [-1.327, 3.104, 7.292], [-5.794, 3.104, 7.292], [-3.598, 1.552, 7.823], [-8.065, 1.552, 7.823], [-3.598, 4.656, 7.823], [-8.065, 4.656, 7.823], [0.0, 0.0, 8.686], [-4.467, 0.0, 8.686], [0.0, 3.104, 8.686], [-4.467, 3.104, 8.686], [-0.869, 1.552, 9.564], [-5.336, 1.552, 9.564], [-0.869, 4.656, 9.564], [-5.336, 4.656, 9.564], [-3.126, 0.004, 10.081], [-7.581, -0.018, 10.075], [-3.124, 3.11, 10.08], [-7.579, 3.101, 10.072], [-2.231, 1.564, 10.947], [-6.677, 1.542, 10.927], [-2.229, 4.657, 10.957], [-6.692, 4.639, 10.959], [-1.318, -0.004, 11.727], [-5.783, -0.01, 11.757], [-1.316, 3.126, 11.76], [-5.794, 3.082, 11.784], [-3.554, 1.563, 12.371], [-7.998, 1.54, 12.311], [-3.533, 4.646, 12.434], [-7.957, 4.625, 12.44], [0.008, 0.033, 13.127], [-4.482, 0.028, 13.171], [0.02, 3.034, 13.206], [-4.497, 3.088, 13.22], [-1.19, 1.507, 13.735], [-5.774, 1.468, 14.103], [-0.913, 4.662, 14.012], [-5.476, 4.707, 14.001], [-3.347, 2.265, 15.524], [-2.606, 6.222, 15.55], [-1.818, 3.973, 15.501], [-5.802, 2.756, 15.577], [-4.935, 0.554, 15.584], [-4.198, 4.503, 15.436], [-8.225, 3.33, 15.603], [-7.426, 1.086, 15.233], [-6.642, 5.009, 15.471], [-9.877, 1.669, 15.517], [-9.017, 5.582, 15.534], [-3.101, 3.631, 17.5], [-2.273, 1.369, 17.548], [-1.462, 5.327, 17.556], [-5.535, 4.193, 17.527], [-4.709, 1.931, 17.585], [-3.895, 5.881, 17.534], [-7.952, 4.75, 17.546], [-7.147, 2.49, 17.551], [-6.36, 6.455, 17.509], [-9.601, 3.066, 17.547], [-8.742, 0.804, 17.476], [-2.823, 5.004, 19.552], [-2.011, 2.747, 19.552], [-1.199, 0.49, 19.552], [-5.26, 5.569, 19.552], [-4.448, 3.311, 19.552], [-3.635, 1.054, 19.552], [-7.696, 6.133, 19.552], [-6.884, 3.876, 19.552], [-6.072, 1.618, 19.552], [-9.321, 4.44, 19.552], [-8.508, 2.183, 19.552], [-3.365, 2.371, 21.553], [-2.552, 6.321, 21.553], [-1.74, 4.064, 21.553], [-5.801, 2.935, 21.553], [-4.989, 0.678, 21.553], [-4.177, 4.628, 21.553], [-8.238, 3.499, 21.553], [-7.426, 1.242, 21.553], [-6.613, 5.192, 21.553], [-9.862, 1.806, 21.553], [-9.05, 5.757, 21.553]]}, "notes_on_the_results": {"known_limit": "There is no Hubbard U, and no spin unless the metal is a magnet, so the oxide's metal ions at the cut face may be poorly described. "}, "run_times": ["search of a film's placings with PET-MAD (92 atoms): 82 s on 16 vCPUs (AMD EPYC).", "r²SCAN+rVV10 relaxation of a slab, 5 runs (44 to 92 atoms): 27 to 901 s each on 16 vCPUs (AMD EPYC)."]}